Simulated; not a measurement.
{"fragment": "MoOCl2", "formula": "MoOCl2", "face": "tetragonal MoSi₂(110)", "about": "Part of a network of reactions for the thermal atomic layer deposition of MoSi2 on itself. The slab was cut from the crystal at rev-vdW-DF2's lattice (a = 3.215, c = 7.867 Å), and is 6.8 Å thick, with its lowest 50% of atoms held and Mo and Si outermost. In rev-vdW-DF2 its surface energy is 8% above that of the lowest face that was tried, (112), at chemical potentials midway between those of the film's equilibria with its two neighbouring solids. In rev-vdW-DF2's tests of this slab with Cl, CO and an adatom, a finer k-mesh than the energies' moved an energy of adsorption by up to 0.005 eV (0.2%), a wider cell (where the site was the same) by 0.007 eV (0.3%), and more held layers by 0.04 eV (2.1%), where the percentages are of those energies' mean size. The film is taken to be this form of the crystal, though it may grow in another, or be amorphous.", "method": "Plane-wave PAW DFT. rev-vdW-DF2 made the structures and vibrations, from starts that learned potentials proposed, and r²SCAN+rVV10, optB88-vdW and RPBE are single points on those structures. optB88-vdW is close kin to rev-vdW-DF2, so their agreement shows little, and RPBE has no dispersion, so it binds large fragments too weakly. A star marks what is adsorbed. Each fragment is alone in its cell on a clean face, where a film that grows is crowded and rough. Energies are electronic, with no zero-point energy unless they say so. The slab is Mo28Si56, with its lowest 42 atoms held, in a cell of 1.25 nm² by 22.5 Å, with a dipole correction. Its k-mesh is 2×2 shifted for structures and 3×3 for energies, which are extrapolated from a Gaussian smearing of 0.2 eV. Each energy had a search for lower electronic states. rev-vdW-DF2's also tested for a magnet, and the other methods have spin only where it found one. Free molecules and solids were relaxed in rev-vdW-DF2 too, in cells and meshes of their own, and each method has one cutoff for them and the slab. Atoms count as bonded within 1.22 times the sum of their covalent radii plus 0.1 Å, and hollows of different stacking aren't told apart. Wavenumbers are with the slab held still, so by the reduced mass the stretch of a bond to one of its atoms is too low, by up to about half where that atom is much the lighter.", "search": "The learned potential PET-MAD relaxed 112 starts, which were made by docking it at random sites. It then tried 64 changes to the lowest. Another learned potential relaxed 144 more starts. DFT relaxed 5 of the proposed structures.", "known_errors": ["Against 9 binding energies of H, O and small molecules on Ru, Rh and Ir, derived from measurements, the mean absolute error was 0.33 eV (29% of the mean size) in rev-vdW-DF2, 0.49 (43%) in r²SCAN+rVV10, 0.33 (29%) in optB88-vdW and 0.29 (25%) in RPBE. In rev-vdW-DF2, all of them were too strong. RPBE's error is mostly that of NH₃ and two alkanes, which it binds too weakly or not at all. In rev-vdW-DF2, 7 differences between them of over 0.2 eV (0.61 on average) were 25% off, and 100% had the right sign. So rev-vdW-DF2 missed our pass mark (0.2 eV and 25%, with differences under 50% off and 85% right in sign). Trends between faces are barely tested. No measured case had a halogen, a precursor or a large ligand, or was on Mo or a compound.", "In all 26 whole reactions that were checked against tabulated enthalpies (of metal halides, carbonyls and RuO₄), all four methods put the way from the gaseous precursor to the film too far uphill, by a mean 1.6 to 1.9 eV a molecule (47% to 57% of the mean size). Their spread doesn't show this error, and how it's shared among the steps is unknown.", "A random 75 early fragments were searched again, about three times as hard and from another seed. In rev-vdW-DF2 that found a state over 0.1 eV lower (3% of a mean formation energy) in 6 of them, by at most 0.8 eV. The larger ones among them had had about 50 to 65 starts on PET-MAD, where later ones have 112."], "first_starts_that_became_something_else_on_PET-MAD": {"MoOCl* + Cl*": 1, "MoCl2* + O*": 1}, "adsorption_energy_eV": {"reaction": "MoOCl2(g) → MoOCl2*", "unpaired_electrons_in_the_gas": 2, "rev-vdW-DF2": -4.58, "r²SCAN+rVV10": -4.58, "optB88-vdW": -4.56, "RPBE": -2.73, "range": "1.85 eV, 45% of their mean size (0.02 eV without RPBE)", "signs": "agree"}, "formation_energy_eV": {"reaction": "Mo(solid) + 2 HCl(g) + H2O(g) → MoOCl2* + 2 H2(g)", "rev-vdW-DF2": -3.5, "r²SCAN+rVV10": -3.61, "optB88-vdW": -3.79, "RPBE": -2.15, "range": "1.64 eV, 50% of their mean size (0.29 eV without RPBE)", "signs": "agree"}, "desorption": {"about": "Whole, by detailed balance with an ideal gas, assuming that every collision sticks with no barrier, on 15 sites a nm². It may react sooner. The adsorbate's atoms vibrate harmonically on a rigid slab, with imaginary modes and those under 50 cm⁻¹ raised to that, which understates the entropy of what is loosely bound.", "°C": [200, 300, 400], "rev-vdW-DF2_zero_point_change_on_adsorbing_eV": 0.05, "free_energy_of_adsorption_at_10_Pa_eV": {"rev-vdW-DF2": [-3.02, -2.7, -2.39], "r²SCAN+rVV10": [-3.02, -2.7, -2.39], "optB88-vdW": [-3.0, -2.69, -2.38], "RPBE": [-1.17, -0.85, -0.54]}, "log10_rate_constant_per_s": {"rev-vdW-DF2": [-28.4, -20.0, -14.2], "r²SCAN+rVV10": [-28.4, -20.0, -14.2], "optB88-vdW": [-28.2, -19.9, -14.1], "RPBE": [-8.6, -3.8, -0.4], "range": [19.8, 16.2, 13.8], "range_without_RPBE": [0.2, 0.1, 0.1]}}, "in_rev-vdW-DF2": {"bonded": "Mo to 2 Mo and 2 Si; Cl to 1 Mo (×2); O to 1 Mo and 1 Si", "bonds_to_the_slab_Å": {"Mo1–Si(s)": [2.27, 2.43], "Mo1–Mo(s)": [2.75, 3.03], "Cl2–Mo(s)": [2.6], "Cl3–Mo(s)": [2.52], "O4–Si(s)": [1.75], "O4–Mo(s)": [2.12]}, "own_bonds_Å": {"Mo1–Cl2": 2.69, "Mo1–Cl3": 2.47, "Mo1–O4": 2.05}, "bader_charge_e": -1.94, "bader_charges_e": {"Mo1": 0.56, "Cl2": -0.59, "Cl3": -0.59, "O4": -1.32}, "work_function_eV": {"clean": 4.45, "with_it": 4.86}, "d_band_centre_of_the_bonded_atoms_when_clean_eV": -0.11, "largest_move_of_a_slab_atom_Å": 0.46, "wavenumbers_cm-1": "87 106 124 139 164 196 209 239 290 401 471 518", "poses_and_their_eV_above_it_on_the_structures_mesh": [["Mo to 2 Mo and 2 Si; Cl to 1 Mo (×2); O to 1 Mo and 1 Si", 0.0], ["Mo to 2 Mo and 2 Si; Cl to 1 Mo (×2); O to 1 Mo", 0.05], ["Mo to 2 Mo and 2 Si; Cl to 1 Mo (×2)", 0.33], ["Mo to 2 Mo and 2 Si; Cl to 1 Mo (×2); O to 1 Mo and 1 Si", 0.36]], "structure_Å": "Mo1 0.00 0.00 1.68; Cl2 0.33 -2.57 2.38; Cl3 -2.32 -0.11 2.51; O4 2.00 -0.30 1.40; Si(s) -0.77 1.91 0.40; Si(s) -0.13 -1.05 -0.33; Mo(s) 1.75 1.22 -0.04; Mo(s) -2.50 -0.37 0.01; Mo(s) 0.87 -3.35 -0.04; Si(s) 2.64 -1.34 0.15"}, "run_times": ["a search for a fragment's poses with the learned potential PET-MAD (88 atoms): 358 s on 16 vCPUs (AMD EPYC).", "relaxations with a learned potential, and not DFT (88 atoms): 14 s on one shared H100.", "rev-vdW-DF2 relaxation of a slab, 6 runs (84 to 88 atoms): 23 to 313 s each on 16 vCPUs (AMD EPYC, Intel Xeon).", "rev-vdW-DF2 single point on a slab, with a search for lower electronic states, 4 runs (84 to 88 atoms): 35 to 471 s each on 16 vCPUs (AMD EPYC, Intel Xeon).", "r²SCAN+rVV10 single point on a slab, with a search for lower electronic states, 2 runs (84 to 88 atoms): 180 to 251 s each on 16 vCPUs (Intel Xeon).", "optB88-vdW single point on a slab, with a search for lower electronic states, 2 runs (84 to 88 atoms): 54 to 63 s each on 16 vCPUs (Intel Xeon).", "RPBE single point on a slab, with a search for lower electronic states, 2 runs (84 to 88 atoms): 64 to 101 s each on 16 vCPUs (Intel Xeon).", "rev-vdW-DF2 force constants of an adsorbate by finite differences in the DFT code (88 atoms): 499 s on 16 vCPUs (Intel Xeon)."]}